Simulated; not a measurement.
{"formula": "LiNbAs2O6", "space_group": "C2", "property": "refractive index and optical absorption", "method": {"name": "r²SCAN by independent particles, moved to HSE06's gap, without excitons, local fields, phonons or spin–orbit coupling", "program": "dft", "known_error": "In our tests on 54 crystals with direct gaps over 1.2 eV, it missed the refractive index measured below the gap by 3% on average, while Abbe numbers were about a quarter too high, and absorption near the edge was often only half the measured."}, "notes": ["The onsets share the error of HSE06's gap. In our tests on 35 oxides of early transition metals to which it gave over 4 eV, HSE06's gap was always wider than the measured one, mostly an edge of absorption, by 1.0 eV on average.", "Coordinates of k are in the reciprocal axes of the conventional cell.", "The remaining notes are on the crystal's structure and ground state.", "In a wide-gap oxide of Ti, V, Nb, Ta, Mo or W, the gap in r²SCAN is typically 0 to 15% below the measured edge of absorption, by our tests."], "values": {"refractive_index_at_long_wavelengths": 2.01, "electronic_permittivity": 4.02, "refractive_index_at_589_nm": 2.06, "refractive_index_at_589_nm_by_polarisation": {"nearly perpendicular to the ab plane": 1.97, "along b": 2.0, "at 5° from a": 2.21}, "birefringence_at_long_wavelengths": 0.208, "birefringence_at_589_nm": 0.24, "abbe_number": 25, "onset_of_direct_absorption_at_1_per_μm_eV": 4.61, "onset_above_band_gap_eV": 0.1, "onset_of_direct_absorption_at_10_per_μm_eV": 4.67, "direct_absorption_at_589_nm_per_μm": 0, "efficiency_of_an_ideal_solar_cell_0.5_μm_thick_by_direct_absorption_percent": 0.0}, "structure": {"cell": {"a": 9.29, "b": 6.268, "c": 6.02, "beta": 128.16}, "sites": [["Li", "2a", 0, 0, 0], ["Nb", "2b", 0, 0.4198, 0.5], ["As", "4c", 0.2475, 0.0633, 0.6886], ["O", "4c", 0.0645, 0.1479, 0.344], ["O", "4c", 0.0649, 0.6095, 0.3295], ["O", "4c", 0.2481, 0.8336, 0.1912]], "relaxed_in": "r²SCAN", "starting_structure": "a calculated one from the Alexandria database"}, "ground_state": {"method": "r²SCAN", "program": "dft", "energy_above_hull_meV_per_atom": 67, "magnetic_order": "none"}, "notes_on_the_results": {"notes": ["Every transition is moved up by 0.92 eV, which makes the least direct gap 4.57 eV, as in HSE06. The band gap in HSE06 is 4.50 eV, and without phonons nothing is absorbed between the two.", "The transition across r²SCAN's least direct gap, at the zone-boundary point k = (0.5, 0.5, 0), is weak: its Kane energy 2|p|²/m is 0.07 eV, as a mean over polarisations. The first transition at that point whose mean Kane energy is 1 eV or more lies 2.55 eV higher. But absorption is strong just above that gap, so the transition across the least direct gap doesn't describe the edge.", "The polarisations' onsets lie close together: their spread, from where one reaches 1 per μm to where all do, is 0.06 eV.", "Up to 12 eV, the mean ε₂, smoothed by 0.1 eV, has 5 peaks, of which the lowest in energy and the most prominent are 4.4 at 4.8 eV, 5.3 at 7.2 eV, 4.9 at 9.6 eV and 4.0 at 10.9 eV."]}, "run_times": {"this_property": ["HSE06 single point with band energies (10 atoms, 36 k-points, bands at 6 k-points): 20 s on 16 vCPUs (Intel Xeon).", "r²SCAN single point with independent-particle optics (10 atoms, 5×5×5 k-mesh, 77 bands, k·p interpolation between the k-points): 70 s on 4 vCPUs (Intel Xeon).", "r²SCAN single point with independent-particle optics (10 atoms, 5×5×5 k-mesh, 1 k-point for the optics, 23 empty bands): 32 s on 4 vCPUs (Intel Xeon).", "Together these used 12 vCPU-minutes."]}}